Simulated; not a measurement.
{"formula": "NiSi2", "space_group": "Cmce", "property": "optical response and colour of a metal", "method": {"name": "r²SCAN", "program": "dft", "known_error": "In our tests on 21 metals, its reflectance near 633 nm missed the measured one by 4 percentage points in the median, but by 19 to 28 in copper, TiN and AuAl₂, and in an earlier test by 38 in VN."}, "notes": ["The spectrum is that of independent particles, without local fields or spin–orbit coupling. The free electrons' damping isn't calculated, but taken as 0.1 eV. The transitions between bands are smeared by 0.1 eV, and their lifetimes, which would smooth peaks and dips, are left out.", "A reflectance is a flat surface's at normal incidence, and the colour is that of its mirror reflection in daylight. They and ε are means over polarisations. The film is free-standing and has that mean ε, and the sunlight is AM1.5G. The sphere is far smaller than the wavelength, and a value for a range is a mean over photon energy. The dip is the lowest clear local minimum from 390 to 750 nm, and its place is only rough.", "The lowest plasmon is taken as the first energy at which ε₁ rises through zero with an ε₂ under 2, or under 5 if that zero is sharp. The strongest peak of energy loss can lie far higher. Over 8 eV ε₁ often grazes zero, so the plasmon can be many eV wide, and another zero could have counted. Its energy hasn't been tested against measurement."], "values": {"unscreened_plasma_energy_of_free_electrons_eV": 4.2, "least_unscreened_plasma_energy_over_polarisations_eV": 3.32, "polarisation_of_plasmon_and_onset": "along c", "lowest_plasmon_eV": 20.81, "interband_onset_eV": null, "reflectance_percent": {"450 nm": 49, "550 nm": 47, "633 nm": 48, "650 nm": 49}, "permittivity_at_633_nm": {"ε1": 6.7, "ε2": 18}, "dip_in_reflectance": {"wavelength_nm": 580, "reflectance_percent": 47}, "interband_ε2": {"0.5 eV": 55, "0.75 eV": 35, "1 eV": 33, "1.25 eV": 26, "1.5 eV": 19, "2 eV": 17, "3 eV": 22, "5 eV": 16}, "colour_CIELAB": {"L*": 74, "a*": 1, "b*": -2, "C*": 2}, "sunlight_absorbed_by_an_opaque_piece_percent": 45, "daylight_through_a_10_nm_film_percent": 24, "width_of_hyperbolic_range_eV": 0.0, "absorption_of_a_small_sphere_in_water_um2_per_um3": {"400 to 700 nm": 10, "700 to 1350 nm": 5.5}, "mean_interband_ε2_from_800_to_2500_nm": 31}, "measured": ["Measured on NiSi2 (Fm-3m): plasma energy 4.6 eV (Drude fit to optical constants).", "Measured on Si2Ni (Fm-3m): plasma energy 4.6 eV."], "structure": {"cell": {"a": 10.132, "b": 5.471, "c": 5.469}, "sites": [["Ni", "8d", 0.1206, 0, 0], ["Si", "8e", 0.25, 0.2435, 0.25], ["Si", "8f", 0, 0.1545, 0.344]], "relaxed_in": "r²SCAN", "starting_structure": "a calculated one from the Alexandria database"}, "ground_state": {"method": "r²SCAN", "program": "dft", "energy_above_hull_meV_per_atom": 76, "magnetic_order": "none"}, "notes_on_the_results": {"notes": ["The free electrons' plasma energy is 4.20 eV (3.3 along a, 4.5 along b and 4.7 along c). The plasmon is given for light polarised along c, where the crystal conducts best. That polarisation's ε₁ first rises through zero at 1.68 eV, but with an ε₂ of 19 that is too damped to count as a plasmon. The lowest zero that is sharp, or has little loss, is the plasmon at 20.81 eV.", "Up to 8 eV, the mean ε₂ of the transitions between bands has a local peak of 23 at 3.2 eV. For light polarised along c, the ε₂ of the transitions between bands is already over 1 at 0.3 eV, the lowest energy that is looked at, so no onset is given. A clear window, in which it stays under 1 just above the plasmon, is looked for only where the plasmon lies under 5 eV.", "The absorption of a small sphere of it in water has no strong, clear peak between 0.5 and 5 eV, but rises to 34 μm² per μm³ by 5 eV. The sphere's plasmon needs ε₁ near −3.5 and a small ε₂.", "From 3.87 eV to 4.94 eV, ε₁ is negative for one polarisation and positive for another, and that is the widest of several such stretches. But to count as hyperbolic it has to be larger in size than ε₂ in both, and no such range is 0.05 eV wide. Within that stretch it comes nearest at 4.04 eV, where ε is 2.3 + 14i along a, −2.2 + 14i along b and −1.3 + 14i along c.", "The remaining notes are on the crystal's structure and ground state.", "The crystal lies 76 meV per atom above another structure of this formula, a measured one (COD 1537763) in space group Fm-3m."]}, "run_times": {"this_property": ["r²SCAN single point with independent-particle optics (12 atoms, 448 k-points, 69 empty bands): 14 min on 4 vCPUs (AMD EPYC)."]}}